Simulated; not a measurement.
{"formula": "LiCdCoF6", "space_group": "C2/c", "property": "band gap", "method": {"name": "HSE06, without phonons or spin–orbit coupling", "program": "dft", "known_error": "In our tests on 44 magnetic insulators of 3d metals, HSE06 missed the measured gap, mostly an edge of absorption, by 0.7 eV on average, and was usually too wide."}, "notes": ["Excitations within a partly filled d shell can absorb light far below this gap.", "Coordinates of k are in the reciprocal axes of the conventional cell.", "The remaining notes are on the crystal's structure and ground state.", "r²SCAN+U can choose the wrong magnetic order, or give one to a crystal that really has none.", "With a U, an order of the d orbitals can distort a crystal far more than it really does."], "structure": {"cell": {"a": 5.112, "b": 8.707, "c": 9.604, "beta": 90.04}, "sites": [["Li", "4e", 0, 0.3305, 0.25], ["Cd", "4a", 0, 0, 0], ["Co", "4e", 0, 0.6662, 0.25], ["F", "8f", 0.1451, 0.4938, 0.8618], ["F", "8f", 0.1698, 0.1846, 0.8625], ["F", "8f", 0.1853, 0.1737, 0.3622]], "relaxed_in": "r²SCAN+U (U = 2.3 eV on Co)", "starting_structure": "a calculated one from the Materials Project"}, "values": {"band_gap_eV": 3.86, "gap_type": "indirect", "valence_top_at": "zone-boundary point k = (0, 0, 0.5)", "conduction_bottom_at": "zone-boundary point k = (0, 1, 0.5)", "least_direct_gap_eV": 3.94, "least_direct_gap_at": "zone-boundary point k = (0, 1, 0)", "sizes_of_the_largest_moments_within_atomic_spheres_μB": {"Co": 3.21, "F": 0.11}}, "ground_state": {"method": "r²SCAN+U", "program": "dft", "energy_above_hull_meV_per_atom": 9, "band_gap_eV": 2.25, "magnetic_order": "antiferromagnetic"}, "notes_on_the_results": {"notes": ["The remaining notes are on the crystal's structure and ground state.", "The crystal's relaxation began in space group P-31c with 18 atoms in the primitive cell, and didn't keep that symmetry."]}, "run_times": {"this_property": ["HSE06 single point with band energies (18 atoms, 32 k-points, bands at 3 k-points, spin-polarised): 61 s on 16 vCPUs (AMD EPYC)."]}}